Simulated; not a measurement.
{"formula": "C14H18Co2N2O14", "space_group": "P-1", "property": "Bader charges", "method": {"name": "r²SCAN+U+rVV10 (U = 2.3 eV on Co), with Bader's analysis of the density", "program": "our DFT code", "known_error": "In our tests on over 100 crystals, our DFT code's and VASP's mean charges of an element differed by 0.01 e in the median, and by about 0.3 e at most, in perchlorates, where our DFT code's match a calculation with all the electrons."}, "notes": ["Sites are numbered by element in the order of the structure's list, and are given only where an element's atoms differ by 0.05 e or more.", "A Bader charge is not an oxidation state: in a salt it's usually smaller, and in an alloy it also counts how the atoms share the space.", "Our own script averages the atoms' charges, and gives any maximum of the density on a bond between two like atoms of a non-metal or metalloid to those atoms.", "The remaining notes are on the crystal's structure and ground state.", "In our tests on oxides, the gap in r²SCAN with a U missed measured ones by 0.5 eV on average, and was about as often too wide as too narrow.", "r²SCAN+U+rVV10 can choose the wrong magnetic order, or give one to a crystal that really has none."], "structure": {"cell": {"a": 7.206, "b": 7.978, "c": 9.253, "alpha": 97.55, "beta": 102.08, "gamma": 115.59}, "sites": [["N", "2i", 0.172, 0.0648, 0.4412], ["H", "2i", 0.0002, 0.1914, 0.7257], ["H", "2i", 0.1883, 0.0243, 0.8906], ["H", "2i", 0.2214, 0.6876, 0.5294], ["H", "2i", 0.3132, 0.3119, 0.6179], ["H", "2i", 0.3142, 0.5904, 0.4192], ["H", "2i", 0.3358, 0.4942, 0.987], ["H", "2i", 0.3807, 0.844, 0.3376], ["H", "2i", 0.4187, 0.1695, 0.9969], ["H", "2i", 0.5072, 0.9177, 0.2154], ["Co", "2i", 0.3972, 0.1773, 0.3228], ["C", "2i", -0.0002, 0.893, 0.3761], ["C", "2i", 0.0886, 0.4176, 0.0986], ["C", "2i", 0.1024, 0.5804, 0.895], ["C", "2i", 0.1728, 0.1725, 0.5651], ["C", "2i", 0.1893, 0.4978, 0.9939], ["C", "2i", 0.187, 0.3238, 0.1954], ["C", "2i", 0.2092, 0.6605, 0.7796], ["O", "2i", 0.0967, 0.6689, 0.6608], ["O", "2i", 0.1228, 0.1468, 0.1511], ["O", "2i", 0.3339, 0.1081, 0.8899], ["O", "2i", 0.3472, 0.4254, 0.3135], ["O", "2i", 0.338, 0.7142, 0.479], ["O", "2i", 0.4096, 0.7106, 0.8106], ["O", "2i", 0.3965, 0.9205, 0.262]], "relaxed_in": "r²SCAN+U+rVV10 (U = 2.3 eV on Co)", "starting_structure": "a measured one from the Crystallography Open Database"}, "values": {"mean_charges_e": {"N": -1.32, "H": 0.46, "Co": 1.44, "C": 0.65, "O": -1.26}, "charges_of_unlike_sites_e": {"H1": 0.12, "H2": 0.62, "H3": 0.65, "H4": 0.14, "H5": 0.65, "H6": 0.08, "H7": 0.64, "H8": 0.63, "H9": 0.66, "C1": 0.57, "C2": -0.02, "C3": 0.0, "C4": 0.56, "C5": 0.0, "C6": 1.72, "C7": 1.73}, "mean_basin_volumes_Å3": {"N": 12.8, "H": 3.2, "Co": 9.6, "C": 8.4, "O": 16.6}}, "ground_state": {"method": "r²SCAN+U+rVV10", "program": "our DFT code", "energy_above_hull_meV_per_atom": 139, "magnetic_order": "antiferromagnetic"}, "run_times": {"this_property": ["Our DFT code, r²SCAN+U+rVV10 single point with Bader charges (50 atoms, 100 k-points, spin-polarised): 3.4 min on 16 vCPUs (Intel Xeon)."]}}